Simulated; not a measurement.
{"material": "amorphous Ti₀.₆Al₀.₄O₁.₃₁N₀.₃₃ on monolayer MoS₂", "family": "amorphous insulators on monolayer channels", "design": {"channel": "MoS2", "host": "Ti", "guest": "Al", "share": 0.4, "nitrogen": 0.2}, "what": "one periodic stack of amorphous Ti₀.₆Al₀.₄O₁.₃₁N₀.₃₃ and monolayer MoS₂, with two interfaces", "formula": "Al19Mo12Ti29H8N17O65S24", "method": "A stack is periodic, with one perfect trigonal prismatic sheet of 12 formula units between the two faces of a film of the insulator. The film was melted and quenched alone by the learned potential PET-MAD, with every mass set to 25 u, and four hydrogens on each face, which extra anions balance (two H₂O in an oxide). Restraints kept it within 21 Å, the anions apart, and each hydrogen on an anion near its face. That potential, with D3's dispersion, laid the sheet on the film and set the stack's height. Then r²SCAN+rVV10 relaxed its atoms for up to about eight steps at Γ, and r²SCAN at one other k-point lined up the sheet and the film's middle by the potentials at their atoms. The insulator's edges are medians over 6 cells of the glass alone, which PET-MAD quenched and r²SCAN relaxed. They are from PBE0 with 1/ε∞ of exact exchange, in one snapshot of PET-MAD's zero-point and 300 K vibrations. The sheet is cut from the 2H crystal, as r²SCAN+rVV10 relaxes that. Its edges are the free sheet's in HSE06, each moved as spin–orbit coupling moves r²SCAN's. The code is our DFT code, but for the crystal, the spin–orbit shifts and the glass's ε∞, which are VASP's.", "check_against_measurements": {"summary": "This method failed its check, against 20 barriers for holes by photoemission on MoS₂ and WS₂ of one or more layers. A change of insulator was 1.31 eV off (root mean square), where 0.5 was allowed and predicting no change gives 1.28. The values were 1.0 eV off, and the worst, one each of TiO₂ and ZnO, 2.5 eV. Three changes of channel on silica were 0.95 eV off, against 0.57. Six conduction edges by internal photoemission were from 0.4 eV too low to 1.4 eV too high. These figures are from before hydrogen was tethered to the anions in the melt. The channel's gap, which the barrier for electrons subtracts, is unchecked, as are the density, the permittivity and the bonds.", "properties": {}}, "caveats": ["The barriers rest on the dipoles of the film's faces, which the potential and the assumed amount of hydrogen set, and the standard errors leave that out. The potential feels no long-range field, and nothing keeps a film unpolarised. So a stack's barriers are for the film's middle, between faces whose own can differ by 2 eV. An insulator that is grown on a sheet may meet it quite differently, and its screening of the sheet's gap isn't included.", "A stack has a gap if r²SCAN gives it over 0.3 eV at its one k-point. The others are averaged in, and the mean is unsound if they are the majority.", "By our own rule, a cell is partly crystallised if its cations' strongest Bragg peak is over half a perfect crystal's. Glassy ones have 0.15 to 0.4 of it, and some lie between.", "The hybrid's gaps of these glasses can miss those of real films by about 2 eV either way. Silica's is 9.9 eV against a measured 8.9 (Afanas'ev and Stesmans, 2000).", "The quick quench leaves defects in some films, such as molecules of water, or silicon with under four anions."], "against_photoemission": "This very pair wasn't compared. In the check's TiO₂ on monolayer MoS₂, the barrier for holes is within 0.1 eV of one group's measured value. In the check's TiO₂ on multilayer MoS₂, the barrier for holes is 2.49 eV above one group's measured value. Those two groups' measurements conflict by about 2.5 eV, once the calculated change with thickness is allowed for. Nitrogen moves the valence edge, and this design may miss by another amount.", "this_stack": {"electron_barrier_ev": 0.566, "hole_barrier_ev": 1.453, "r2scan_gap_at_one_k_point_ev": 1.228}, "mean_of_all_stacks": {"electron_barrier_ev": 0.739, "hole_barrier_ev": 1.278, "percent_with_a_gap": 100.0}, "partly_crystallised": false, "strongest_bragg_peak_of_the_cations": 0.314, "closest_pair_across_without_hydrogen": {"atoms": "S–O", "angstrom": 2.79}, "hydrogens_on_no_anion": 0, "oxygens_with_two_or_more_hydrogens": 0, "quench_ps": 13.8, "structure_from_learned_potential": {"lattice_angstrom": [[11.0, 0.0, 0.0], [-5.5, 9.526, 0.0], [0.0, 0.0, 24.17]], "sites_fractional": [["Mo", 0.2037, 0.67, 0.0609], ["S", 0.8686, 0.3361, 0.9978], ["S", 0.8678, 0.3362, 0.1258], ["Mo", 0.3684, 0.0027, 0.0599], ["S", 0.0357, 0.6695, 0.9971], ["S", 0.0366, 0.6713, 0.1255], ["Mo", 0.2021, 0.1695, 0.061], ["S", 0.8693, 0.8368, 0.9962], ["S", 0.8689, 0.8366, 0.1247], ["Mo", 0.3706, 0.5028, 0.0619], ["S", 0.0356, 0.1711, 0.997], ["S", 0.0351, 0.1687, 0.1255], ["Mo", 0.5359, 0.8364, 0.0597], ["S", 0.2054, 0.5027, 0.9985], ["S", 0.2034, 0.504, 0.126], ["Mo", 0.5354, 0.3362, 0.0606], ["S", 0.1999, 0.0026, 0.9967], ["S", 0.2027, 0.0033, 0.1248], ["Mo", 0.7021, 0.67, 0.0604], ["S", 0.3692, 0.3368, 0.997], ["S", 0.3693, 0.3352, 0.1255], ["Mo", 0.8683, 0.0029, 0.0607], ["S", 0.5347, 0.6683, 0.9963], ["S", 0.5369, 0.6722, 0.1251], ["Mo", 0.7018, 0.1694, 0.061], ["S", 0.3683, 0.8355, 0.9955], ["S", 0.3712, 0.8373, 0.1237], ["Mo", 0.8686, 0.503, 0.0613], ["S", 0.5375, 0.1708, 0.9961], ["S", 0.5343, 0.1692, 0.1247], ["Mo", 0.0354, 0.8369, 0.061], ["S", 0.7027, 0.5029, 0.9964], ["S", 0.7012, 0.5033, 0.1251], ["Mo", 0.0359, 0.3365, 0.0618], ["S", 0.7026, 0.0045, 0.996], ["S", 0.7007, 0.0026, 0.1247], ["O", 0.0229, 0.4906, 0.5883], ["Al", 0.1949, 0.7901, 0.7966], ["O", 0.0467, 0.6029, 0.8004], ["O", 0.2863, 0.7528, 0.6173], ["Al", 0.1562, 0.8342, 0.2682], ["O", 0.3769, 0.879, 0.774], ["Ti", 0.9811, 0.5526, 0.7258], ["Ti", 0.9695, 0.4715, 0.5134], ["N", 0.3168, 0.9053, 0.2298], ["O", 0.8962, 0.7939, 0.7492], ["O", 0.6695, 0.0048, 0.3225], ["O", 0.4493, 0.6165, 0.4158], ["O", 0.7744, 0.9501, 0.6604], ["O", 0.2564, 0.2199, 0.5066], ["Al", 0.5623, 0.3766, 0.3884], ["Al", 0.0324, 0.2889, 0.3651], ["Al", 0.6857, 0.8135, 0.5643], ["O", 0.6715, 0.6737, 0.6827], ["Ti", 0.6847, 0.3667, 0.5594], ["N", 0.8416, 0.5698, 0.6799], ["O", 0.2713, 0.1336, 0.3179], ["Ti", 0.7971, 0.1584, 0.5846], ["O", 0.3774, 0.0836, 0.5641], ["O", 0.1038, 0.7103, 0.5258], ["O", 0.5926, 0.7024, 0.317], ["Al", 0.2742, 0.2563, 0.6995], ["Al", 0.0553, 0.9666, 0.7554], ["O", 0.7943, 0.9111, 0.2425], ["N", 0.917, 0.7782, 0.4665], ["O", 0.5978, 0.0281, 0.4401], ["Al", 0.8071, 0.585, 0.4637], ["N", 0.5744, 0.2685, 0.707], ["Ti", 0.5995, 0.8066, 0.6873], ["N", 0.2096, 0.6602, 0.4183], ["Ti", 0.0759, 0.0393, 0.3119], ["O", 0.3268, 0.9943, 0.6653], ["Ti", 0.4247, 0.5677, 0.3412], ["O", 0.0748, 0.9825, 0.5567], ["O", 0.3876, 0.6902, 0.702], ["Ti", 0.2783, 0.9961, 0.3808], ["Al", 0.2501, 0.7798, 0.4786], ["O", 0.5656, 0.3015, 0.5026], ["O", 0.4687, 0.2138, 0.8141], ["O", 0.4116, 0.4342, 0.703], ["O", 0.0457, 0.7818, 0.6192], ["Al", 0.081, 0.1384, 0.5288], ["Ti", 0.7687, 0.0479, 0.4577], ["O", 0.7495, 0.7286, 0.8554], ["Al", 0.1391, 0.5411, 0.8428], ["O", 0.8199, 0.7812, 0.5907], ["Ti", 0.6385, 0.3452, 0.7807], ["O", 0.4089, 0.2277, 0.4164], ["O", 0.2641, 0.4857, 0.6069], ["O", 0.5476, 0.9643, 0.6967], ["O", 0.62, 0.6935, 0.5117], ["O", 0.7049, 0.2947, 0.8547], ["O", 0.895, 0.8969, 0.346], ["Ti", 0.9491, 0.7722, 0.5427], ["O", 0.1461, 0.9216, 0.8076], ["O", 0.3631, 0.046, 0.8897], ["O", 0.04, 0.1836, 0.3121], ["O", 0.0801, 0.6463, 0.275], ["N", 0.2132, 0.4562, 0.7967], ["O", 0.7357, 0.9928, 0.5404], ["O", 0.3339, 0.6867, 0.5126], ["N", 0.8238, 0.5487, 0.5378], ["O", 0.0586, 0.9168, 0.2567], ["O", 0.9598, 0.2424, 0.8395], ["N", 0.131, 0.0476, 0.3973], ["Ti", 0.9488, 0.9323, 0.4233], ["Ti", 0.6262, 0.1043, 0.371], ["O", 0.5683, 0.3808, 0.6136], ["O", 0.2937, 0.1919, 0.6368], ["N", 0.1939, 0.2025, 0.8646], ["Al", 0.2806, 0.2497, 0.3764], ["O", 0.2294, 0.1586, 0.7627], ["Ti", 0.374, 0.1544, 0.4972], ["Ti", 0.2612, 0.5485, 0.4508], ["Ti", 0.9301, 0.0976, 0.6974], ["O", 0.754, 0.0987, 0.7522], ["Ti", 0.0851, 0.3698, 0.6307], ["N", 0.0965, 0.5038, 0.6913], ["Al", 0.565, 0.9393, 0.7753], ["N", 0.124, 0.2854, 0.6984], ["N", 0.6202, 0.8062, 0.7657], ["O", 0.9683, 0.0661, 0.7705], ["O", 0.0132, 0.4415, 0.3496], ["Ti", 0.7151, 0.7089, 0.7817], ["Ti", 0.7026, 0.1892, 0.6926], ["O", 0.3, 0.9566, 0.4581], ["O", 0.6833, 0.3175, 0.3707], ["Ti", 0.6039, 0.4758, 0.688], ["Ti", 0.2595, 0.4983, 0.7219], ["Ti", 0.334, 0.8374, 0.6935], ["Ti", 0.8752, 0.7478, 0.6685], ["Ti", 0.164, 0.9959, 0.6266], ["O", 0.6116, 0.0413, 0.838], ["Ti", 0.7977, 0.2147, 0.8148], ["N", 0.8534, 0.2025, 0.4033], ["Al", 0.111, 0.672, 0.5997], ["O", 0.0576, 0.4678, 0.9041], ["O", 0.2923, 0.5997, 0.3162], ["Ti", 0.2801, 0.1035, 0.8376], ["Ti", 0.7343, 0.8841, 0.3127], ["Ti", 0.4683, 0.1741, 0.6337], ["O", 0.182, 0.8271, 0.3432], ["O", 0.6604, 0.5481, 0.4217], ["O", 0.8187, 0.3508, 0.7568], ["O", 0.8972, 0.5003, 0.4407], ["O", 0.7323, 0.877, 0.423], ["O", 0.4438, 0.4051, 0.345], ["O", 0.4525, 0.0516, 0.3507], ["N", 0.8736, 0.2271, 0.6571], ["O", 0.9586, 0.0715, 0.473], ["Al", 0.8595, 0.3734, 0.3908], ["Ti", 0.1178, 0.2517, 0.8025], ["Al", 0.1561, 0.6286, 0.3431], ["O", 0.2065, 0.3619, 0.3945], ["O", 0.8166, 0.2915, 0.5296], ["O", 0.5385, 0.7572, 0.6074], ["Al", 0.6217, 0.6913, 0.4424], ["O", 0.0117, 0.2132, 0.5755], ["N", 0.0396, 0.9879, 0.6781], ["Al", 0.365, 0.6619, 0.5846], ["N", 0.642, 0.1793, 0.6123], ["N", 0.6449, 0.508, 0.7685], ["O", 0.2434, 0.7263, 0.8598], ["O", 0.091, 0.4247, 0.486], ["O", 0.1497, 0.7609, 0.721], ["Al", 0.5353, 0.1376, 0.865], ["H", 0.0655, 0.5811, 0.2458], ["H", 0.3864, 0.8747, 0.2406], ["H", 0.8638, 0.8878, 0.2296], ["H", 0.3715, 0.0108, 0.225], ["H", 0.3251, 0.7803, 0.8822], ["H", 0.7879, 0.6821, 0.8768], ["H", 0.1797, 0.2222, 0.9045], ["H", 0.0107, 0.3676, 0.9061]]}, "structure_after_r2scan": {"lattice_angstrom": [[11.0, 0.0, 0.0], [-5.5, 9.526, 0.0], [0.0, 0.0, 24.17]], "sites_fractional": [["Mo", 0.2204, 0.6428, 0.0602], ["S", 0.8863, 0.3091, 0.9964], ["S", 0.8855, 0.3086, 0.1251], ["Mo", 0.3854, 0.9756, 0.0591], ["S", 0.0533, 0.6439, 0.9963], ["S", 0.0539, 0.6422, 0.1256], ["Mo", 0.2195, 0.1426, 0.0602], ["S", 0.8872, 0.8094, 0.996], ["S", 0.8854, 0.8095, 0.1252], ["Mo", 0.3878, 0.4763, 0.0611], ["S", 0.0527, 0.1435, 0.9961], ["S", 0.0529, 0.1424, 0.1253], ["Mo", 0.5535, 0.8094, 0.059], ["S", 0.2225, 0.476, 0.9969], ["S", 0.2207, 0.4767, 0.1255], ["Mo", 0.5534, 0.3096, 0.0595], ["S", 0.2156, 0.9738, 0.9962], ["S", 0.2212, 0.9775, 0.1247], ["Mo", 0.7197, 0.6426, 0.0603], ["S", 0.3862, 0.3099, 0.9955], ["S", 0.3874, 0.3086, 0.1249], ["Mo", 0.8861, 0.9763, 0.0603], ["S", 0.5532, 0.6415, 0.9953], ["S", 0.5542, 0.6446, 0.125], ["Mo", 0.7197, 0.1421, 0.0598], ["S", 0.3855, 0.8085, 0.9945], ["S", 0.3881, 0.8106, 0.1236], ["Mo", 0.8867, 0.4762, 0.0604], ["S", 0.5542, 0.1432, 0.9942], ["S", 0.5522, 0.1419, 0.1238], ["Mo", 0.053, 0.8094, 0.0615], ["S", 0.7211, 0.4771, 0.9953], ["S", 0.719, 0.4753, 0.1247], ["Mo", 0.0536, 0.31, 0.0608], ["S", 0.7209, 0.9763, 0.9948], ["S", 0.7185, 0.9757, 0.1242], ["O", 0.0199, 0.5012, 0.5885], ["Al", 0.1881, 0.7985, 0.7975], ["O", 0.0429, 0.6105, 0.8019], ["O", 0.2836, 0.7615, 0.6165], ["Al", 0.1567, 0.8396, 0.2693], ["O", 0.3698, 0.8887, 0.774], ["Ti", 0.9811, 0.5647, 0.7262], ["Ti", 0.9626, 0.4736, 0.5138], ["N", 0.317, 0.904, 0.2311], ["O", 0.8954, 0.8056, 0.7477], ["O", 0.6663, 0.0071, 0.3215], ["O", 0.4425, 0.6213, 0.4151], ["O", 0.7674, 0.9727, 0.6548], ["O", 0.2512, 0.228, 0.5072], ["Al", 0.5551, 0.3795, 0.3888], ["Al", 0.0249, 0.2917, 0.3656], ["Al", 0.6802, 0.8193, 0.5633], ["O", 0.6719, 0.6877, 0.6831], ["Ti", 0.6806, 0.3724, 0.5604], ["N", 0.838, 0.5782, 0.68], ["O", 0.268, 0.137, 0.3199], ["Ti", 0.7853, 0.1571, 0.5887], ["O", 0.3634, 0.0863, 0.5661], ["O", 0.0979, 0.7159, 0.5245], ["O", 0.5901, 0.7042, 0.3169], ["Al", 0.2751, 0.2686, 0.6999], ["Al", 0.0535, 0.9775, 0.7533], ["O", 0.8, 0.9124, 0.2426], ["N", 0.9111, 0.7821, 0.4666], ["O", 0.5911, 0.0291, 0.4386], ["Al", 0.7998, 0.5885, 0.4644], ["N", 0.568, 0.2797, 0.709], ["Ti", 0.5944, 0.8224, 0.6864], ["N", 0.2016, 0.6606, 0.4187], ["Ti", 0.072, 0.0438, 0.3125], ["O", 0.3218, 0.0008, 0.6663], ["Ti", 0.4202, 0.572, 0.3406], ["O", 0.0721, 0.9876, 0.5547], ["O", 0.3836, 0.6974, 0.7014], ["Ti", 0.2788, 0.0039, 0.3802], ["Al", 0.2447, 0.7842, 0.4778], ["O", 0.5588, 0.3018, 0.5049], ["O", 0.4622, 0.2268, 0.816], ["O", 0.4099, 0.4457, 0.7032], ["O", 0.0435, 0.7897, 0.6181], ["Al", 0.0746, 0.1435, 0.5287], ["Ti", 0.7608, 0.0486, 0.4581], ["O", 0.7557, 0.7543, 0.8536], ["Al", 0.1382, 0.5506, 0.8433], ["O", 0.8165, 0.7909, 0.5899], ["Ti", 0.6319, 0.359, 0.7825], ["O", 0.403, 0.2321, 0.4177], ["O", 0.2611, 0.495, 0.6054], ["O", 0.5357, 0.9644, 0.6956], ["O", 0.6106, 0.6961, 0.5119], ["O", 0.6972, 0.3063, 0.8572], ["O", 0.8902, 0.903, 0.3466], ["Ti", 0.9455, 0.7797, 0.5426], ["O", 0.1389, 0.9304, 0.8075], ["O", 0.3527, 0.0587, 0.8907], ["O", 0.0376, 0.1894, 0.3128], ["O", 0.074, 0.6512, 0.276], ["N", 0.2063, 0.4636, 0.7948], ["O", 0.7287, 0.9968, 0.5387], ["O", 0.3285, 0.6921, 0.5119], ["N", 0.8168, 0.5545, 0.5388], ["O", 0.0577, 0.9207, 0.258], ["O", 0.9515, 0.2495, 0.8371], ["N", 0.1262, 0.0535, 0.3981], ["Ti", 0.9443, 0.9368, 0.4232], ["Ti", 0.625, 0.1086, 0.3703], ["O", 0.5661, 0.3892, 0.6155], ["O", 0.2927, 0.2007, 0.6381], ["N", 0.1806, 0.2092, 0.8619], ["Al", 0.2734, 0.2535, 0.3781], ["O", 0.2215, 0.1645, 0.7612], ["Ti", 0.3658, 0.1578, 0.4988], ["Ti", 0.2532, 0.5494, 0.4507], ["Ti", 0.9401, 0.1069, 0.6897], ["O", 0.7263, 0.1078, 0.7559], ["Ti", 0.0826, 0.3813, 0.6281], ["N", 0.0918, 0.5122, 0.6907], ["Al", 0.5563, 0.9488, 0.7782], ["N", 0.124, 0.297, 0.6968], ["N", 0.6169, 0.8196, 0.7645], ["O", 0.9587, 0.0752, 0.7636], ["O", 0.006, 0.4443, 0.3501], ["Ti", 0.715, 0.7248, 0.7813], ["Ti", 0.7078, 0.2098, 0.6957], ["O", 0.296, 0.9615, 0.4581], ["O", 0.6766, 0.3217, 0.3707], ["Ti", 0.6017, 0.4895, 0.6879], ["Ti", 0.2547, 0.5071, 0.7206], ["Ti", 0.3298, 0.8439, 0.6936], ["Ti", 0.8725, 0.7558, 0.6677], ["Ti", 0.1684, 0.0056, 0.6235], ["O", 0.5997, 0.0492, 0.8425], ["Ti", 0.7857, 0.2238, 0.8179], ["N", 0.8449, 0.2059, 0.4033], ["Al", 0.1099, 0.6826, 0.5976], ["O", 0.0666, 0.4716, 0.905], ["O", 0.287, 0.6032, 0.3162], ["Ti", 0.2715, 0.1128, 0.8377], ["Ti", 0.7305, 0.8864, 0.3113], ["Ti", 0.4674, 0.1846, 0.6373], ["O", 0.181, 0.8324, 0.3444], ["O", 0.6527, 0.5508, 0.4227], ["O", 0.8127, 0.3623, 0.7586], ["O", 0.8883, 0.5012, 0.4422], ["O", 0.7253, 0.879, 0.4233], ["O", 0.4357, 0.4078, 0.346], ["O", 0.4506, 0.0583, 0.3503], ["N", 0.8717, 0.2429, 0.6584], ["O", 0.9532, 0.0769, 0.4729], ["Al", 0.8518, 0.3773, 0.3909], ["Ti", 0.1065, 0.2599, 0.7992], ["Al", 0.1496, 0.6304, 0.3429], ["O", 0.1984, 0.3658, 0.3964], ["O", 0.811, 0.296, 0.5336], ["O", 0.535, 0.7641, 0.6072], ["Al", 0.6136, 0.6941, 0.4425], ["O", 0.0066, 0.2116, 0.5797], ["N", 0.0376, 0.9957, 0.6745], ["Al", 0.3628, 0.6716, 0.5836], ["N", 0.6334, 0.1804, 0.6156], ["N", 0.641, 0.523, 0.7697], ["O", 0.2415, 0.7357, 0.86], ["O", 0.0851, 0.4257, 0.4885], ["O", 0.1424, 0.768, 0.722], ["Al", 0.527, 0.15, 0.8682], ["H", 0.0522, 0.5849, 0.2465], ["H", 0.3822, 0.8672, 0.2412], ["H", 0.8723, 0.889, 0.2329], ["H", 0.3772, 0.0088, 0.2252], ["H", 0.3234, 0.7896, 0.8824], ["H", 0.8073, 0.735, 0.881], ["H", 0.1637, 0.2312, 0.9011], ["H", 0.0165, 0.3709, 0.9046]]}, "definitions": "The barrier for holes is the channel's valence edge less the insulator's, and that for electrons is the insulator's conduction edge less the channel's. By our own rule, the glass's valence edge passes over one filled level for every 20 anions, which in oxides usually puts it 0.2 to 0.7 eV under the highest, and with nitrogen can put it further. Its conduction edge passes over up to as many empty levels that are spread over fewer than ten atoms.", "run_times": ["r²SCAN and HSE06 on the channel in our DFT code, 2 runs (3 to 12 atoms): 8 to 30 s each on 16 vCPUs (AMD EPYC, Intel Xeon).", "melt, quench and vibrations of the glass with PET-MAD, 6 runs (113 atoms): 2,168 to 2,522 s each on 4 vCPUs (AMD EPYC).", "r²SCAN relaxation of the glass in our DFT code, 6 runs (113 atoms): 167 to 405 s each on 16 vCPUs (AMD EPYC).", "levels of the glass in our DFT code, once with HSE06 and twice with dielectric-dependent PBE0, 6 runs (113 atoms): 257 to 514 s each on 16 vCPUs (AMD EPYC).", "melt and quench of the film with PET-MAD, 16 runs (138 atoms): 1,453 to 4,272 s each on 4 vCPUs (AMD EPYC, Intel Xeon).", "relaxation of the sheet on the film with PET-MAD and D3, 16 runs (174 atoms): 277 to 660 s each on 4 vCPUs (AMD EPYC, Intel Xeon).", "r²SCAN+rVV10 relaxation of the stack in our DFT code, 16 runs (174 atoms): 69 to 223 s each on 16 vCPUs (AMD EPYC, Intel Xeon)."]}